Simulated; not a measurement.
{"subject": "A step of wet etching: the Ge–Si bond of GeF₃–SiH₃, attacked in water by OH⁻, with 3 further water molecules", "context": "The cluster is a free molecule that stands for one site of SiGe, with no lattice to hold it. The etchant is met in TMAH, KOH and ammonia baths. Clusters and etchants are crossed systematically, so this needn't be a workable etch, and one step's rate isn't a film's etch rate.", "cluster_smiles": "[F][Ge:1]([F])([F])[SiH3:2]", "etchant_smiles": "[OH-:3]", "numbered_atoms": "1 is the centre, 2 leaves it, and 3 or an atom like it attacks. Protons on N, O, S and halogens are free to move, so the names are of the starting forms.", "total_charge": -1, "method": {"search": "A learned potential (OrbMol-v2), with a correction for the solvent that we fitted to DFT, searched at random for the complexes, intermediates and saddles, with protons passing directly or by way of the other molecules. It kept only paths on which the named etchant breaks the named bond, though a water may bind the centre too, and which leave the cluster's other bonds whole. So an attack by another of the molecules, on another bond or on a capping group may be faster. Most of that search ran on a quicker network that we taught to copy the potential, which then refined the lowest. All structures are closed shells, so no path by way of radicals, or of the solid's own electrons and holes, was searched.", "structures_and_vibrations": "B3LYP-D4 in PySCF, in a C-PCM continuum of water with SMD's radii (but at least 2 Å for metals), then converged the lowest candidates, followed each saddle downhill to both its ends by relaxations in short steps, and gave the vibrations, by differences of its forces. Its basis is def2-SVP on H to F, and def2-TZVP on heavier atoms without the main groups' f functions, with diffuse functions on N, chalcogens and halogens. Every structure, vibration and energy here is from DFT or beyond. ", "energies": "Final energies are single points by PySCF, in the def2-TZVPD basis with density fitting, in SMD's continuum of water at 25 °C, with SMD18's radii for Br and I and at least 2 Å for each metal. Elements past Kr have def2's scalar-relativistic core potentials, and there is no other relativity, no spin–orbit coupling and no counterpoise correction. The second continuum is C-PCM, with 1.2 times the van der Waals radii (1.32 Å for H, and at least 2.4 Å for metals) and no surface tensions. The values in a vacuum are on the same structures. There most ions with two or more negative charges don't bind their last electrons, which only the basis holds in. CCSD(T) is a composite estimate of its basis limit in a vacuum, with ωB97M-V's solvation energy added: Hartree–Fock in quadruple zeta, MP2's correlation extrapolated from triple and quadruple zeta (both by PySCF), and Psi4's DLPNO-CCSD(T) less its local MP2 in triple zeta, with its normal cut-offs, but for a tight one on pairs and looser ones on triples. The bases are jun-cc-pV(n+d)Z for H, B to F and Al to Cl, cc-pwCVnZ for the d block, and aug-cc-pwCVnZ less its highest diffuse shell for the heavier p block, with core potentials from Cu on. The d block's outer cores and the heavier p block's d shells are correlated, and other cores are frozen. On 14 small reactions of ours, the local approximation was 0.014 eV (0.6% of their mean size) from canonical CCSD(T) on average, and at most 0.04 eV (3%), and bound every complex a little too weakly.", "charges_and_bond_orders": "Charges, Wiberg's bond orders (both in intrinsic atomic orbitals) and frontier levels are ωB97M-V's in SMD. Atoms are numbered by their lines in that point's own structure, and angles are in degrees.", "free_energies": "A free energy adds to each method's energy the zero-point and thermal terms of a rigid rotor and harmonic oscillator, with Grimme's free-rotor entropy for soft modes, at 1 mol/L. Each state is the lowest arrangement that was found for it, with no symmetry number or entropy of conformers, so values are for one bond. Changes of conformer and of hydrogen bonds, the moves of protons away from an intermediate's centre or within the reactants' and products' complexes, and a metal's uptake of water are all taken to be fast.", "barriers_and_rates": "The barrier is the largest rise in free energy along the path, from the separate reactants, their complex, or any intermediate that is reached before that rise's top. B3LYP-D4, with estimated thermal terms, judges which minima off the path are so reached. But where such a minimum seemed deep enough to raise the barrier, and its way in lay within about 30 kJ/mol of that top, ωB97M-V at 25 °C settles it for all methods. Every method's barrier is along the path that is lowest by ωB97M-V, which needn't be its own lowest. Rates are Eyring's, with no tunnelling or recrossing. The continuum is that of pure water at 25 °C at every temperature, which is a rough stand-in for a hot or concentrated bath, and its own entropy is counted in the energy. Bringing molecules together costs a gas's entropy here, so a barrier from the separate reactants probably grows too fast with temperature, by roughly 15 kJ/mol in 100 K, and these rates give no reliable activation energy."}, "known_errors": "These calculations missed their check against measurements, in every method. On 31 measured rates of molecules in water, ωB97M-V's barriers are 13 kJ/mol (17%) off on average, which is over a hundredfold in rate. It orders 49 of 53 clearly different pairs of molecules' rates rightly, but its differences are about as far off as the measured ones are large. Against 19 etch rates of Si, Ge and their compounds, each taken as one site's barrier, it's 27 kJ/mol (30%) off, and orders only 16 of 21 clear pairs rightly, so it doesn't predict selectivities. Its 22 activation energies are 30 kJ/mol (51%) too low on average. No molecule tested an oxidation, fluoride's attack on Si, or any bond of Si or Ge but Si–O, and nothing tested HfO₂, ZrO₂, a low-k film or any III–V compound but AlN. For bonds of Ge, ωB97M-V rightly makes SiGe slower than Si in TMAH, but with a barrier 40 kJ/mol (46%) too high. That of Ge in H₂O₂ is 57 (83%) too high, which wrongly makes it slower than Si there, though it really etches far faster. Water's own path also runs in such a bath, so a barrier above water's doesn't mean that this etchant slows the step. In our own tests, three new searches in place of the one, with an earlier and less thorough way of following them up, moved 102 barriers by 4 kJ/mol (6%) on average, 13 of them by over 10, and by at most 26. Converging and vibrating the structures again in a triple-zeta basis on every atom moved 21 smaller cases' barriers by 1.2 kJ/mol (1.4%) on average, and by at most 4. The forces leave out the grid's response. Adding it, on a finer grid, moved 34 structures' free energies by 0.3 kJ/mol on average (0.4% of a typical barrier), and by at most 3.", "separate_reactants": {"about": "The zero of every level is the cluster alone at 1 mol/L, and the etchant together with its waters at 1 mol/L, each in the continuum.", "cluster": {"centre": "Ge2", "centre's_charge": 1.5, "centre's_neighbours": [{"atoms": "Ge2–Si5", "group": "SiH₃, which leaves", "length_ang": 2.409, "bond_order": 0.89, "charge": 0.5}, {"atoms": "Ge2–F1", "group": "F", "length_ang": 1.765, "bond_order": 0.65, "charge": -0.57, "hydrogen_bonds_accepted": 0, "angle_from_the_leaving_atom": 117}, {"atoms": "Ge2–F3", "group": "F", "length_ang": 1.765, "bond_order": 0.65, "charge": -0.57, "hydrogen_bonds_accepted": 0, "angle_from_the_leaving_atom": 117}, {"atoms": "Ge2–F4", "group": "F", "length_ang": 1.765, "bond_order": 0.65, "charge": -0.57, "hydrogen_bonds_accepted": 0, "angle_from_the_leaving_atom": 117}], "highest_filled_eV": -11.655, "lowest_empty_eV": 0.528}, "etchant_with_its_waters": {"molecules": "OH⁻ + 3 H₂O", "highest_filled_eV": -9.85}}, "mechanism": "associative: the centre takes a new group, and the bond breaks afterwards", "lowest_path_found": [{"point": "the reactants' complex", "molecules": "GeSiH₃F₃ + OH⁻ + 3 H₂O", "free_energy_at_25_C_kJ_per_mol": {"ωB97M-V": 33.5, "PBE0-D3(BJ)": 34.3, "r²SCAN-D4": 31.4, "LC-ωPBE-D3(BJ)": 38.8, "CCSD(T)": 34.5, "ωB97M-V in C-PCM": 41.3}, "energy_without_thermal_terms_by_ωB97M-V_kJ_per_mol": -19.3, "centre": "Ge2", "centre's_charge": 1.48, "centre's_neighbours": [{"atoms": "Ge2–Si5", "group": "SiH₃, which leaves", "length_ang": 2.411, "bond_order": 0.89, "charge": 0.52}, {"atoms": "Ge2–F1", "group": "F", "length_ang": 1.768, "bond_order": 0.64, "charge": -0.55, "hydrogen_bonds_accepted": 1, "angle_from_the_leaving_atom": 118}, {"atoms": "Ge2–F3", "group": "F", "length_ang": 1.768, "bond_order": 0.64, "charge": -0.55, "hydrogen_bonds_accepted": 1, "angle_from_the_leaving_atom": 117}, {"atoms": "Ge2–F4", "group": "F", "length_ang": 1.768, "bond_order": 0.64, "charge": -0.55, "hydrogen_bonds_accepted": 1, "angle_from_the_leaving_atom": 117}], "imaginary_modes_counted_as_real_per_cm": ["6i"]}, {"point": "held point 1", "what": "No lower saddle was found for this part, in which Ge2–O6 forms and H19 moves from O6 to O9. In its place this is the structure relaxed with Ge2–O6 held apart, from which DFT falls to the bonded side when it's let go.", "force_left_on_that_bond_eV_per_ang": 0.1, "free_energy_at_25_C_kJ_per_mol": {"ωB97M-V": 30.0, "PBE0-D3(BJ)": 33.8, "r²SCAN-D4": 28.3, "LC-ωPBE-D3(BJ)": 35.8, "CCSD(T)": 34.1, "ωB97M-V in C-PCM": 32.4}, "energy_without_thermal_terms_by_ωB97M-V_kJ_per_mol": -28.7, "note": "By ωB97M-V, with the thermal terms, it lies under a neighbouring minimum, and so is no barrier from that side.", "centre": "Ge2", "centre's_charge": 1.47, "centre's_neighbours": [{"atoms": "Ge2–Si5", "group": "SiH₃, which leaves", "length_ang": 2.412, "bond_order": 0.89, "charge": 0.51}, {"atoms": "Ge2–F1", "group": "F", "length_ang": 1.764, "bond_order": 0.65, "charge": -0.57, "hydrogen_bonds_accepted": 0, "angle_from_the_leaving_atom": 120}, {"atoms": "Ge2–F3", "group": "F", "length_ang": 1.769, "bond_order": 0.64, "charge": -0.57, "hydrogen_bonds_accepted": 0, "angle_from_the_leaving_atom": 115}, {"atoms": "Ge2–F4", "group": "F", "length_ang": 1.775, "bond_order": 0.63, "charge": -0.56, "hydrogen_bonds_accepted": 0, "angle_from_the_leaving_atom": 119}, {"atoms": "Ge2–O6", "group": "OH₂", "length_ang": 3.457, "bond_order": 0, "charge": -0.86, "hydrogen_bonds_accepted": 0, "angle_from_the_leaving_atom": 60}], "other_imaginary_modes_counted_as_real_per_cm": ["7i"]}, {"point": "intermediate 1", "what": "an adduct", "molecules": "GeSiH₄OF₃⁻ + 3 H₂O", "free_energy_at_25_C_kJ_per_mol": {"ωB97M-V": -70.7, "PBE0-D3(BJ)": -62.8, "r²SCAN-D4": -71.9, "LC-ωPBE-D3(BJ)": -64.5, "CCSD(T)": -61.7, "ωB97M-V in C-PCM": -77.7}, "energy_without_thermal_terms_by_ωB97M-V_kJ_per_mol": -146.5, "centre": "Ge2", "centre's_charge": 1.42, "centre's_neighbours": [{"atoms": "Ge2–Si5", "group": "SiH₃, which leaves", "length_ang": 2.39, "bond_order": 0.91, "charge": 0.43}, {"atoms": "Ge2–F1", "group": "F", "length_ang": 1.813, "bond_order": 0.56, "charge": -0.58, "hydrogen_bonds_accepted": 1, "angle_from_the_leaving_atom": 120}, {"atoms": "Ge2–F3", "group": "F", "length_ang": 1.937, "bond_order": 0.41, "charge": -0.64, "hydrogen_bonds_accepted": 1, "angle_from_the_leaving_atom": 89}, {"atoms": "Ge2–F4", "group": "F", "length_ang": 1.866, "bond_order": 0.48, "charge": -0.66, "hydrogen_bonds_accepted": 0, "angle_from_the_leaving_atom": 98}, {"atoms": "Ge2–O7", "group": "OH", "length_ang": 1.813, "bond_order": 0.72, "charge": -0.84, "hydrogen_bonds_accepted": 1, "angle_from_the_leaving_atom": 128}]}, {"point": "saddle 1", "what": "Between the two ends of its descents, Ge2–O8 forms, Ge2–Si5 breaks and H19 moves from O8 to Si5.", "unstable_mode_per_cm": "212i", "that_mode_mostly_changes": ["Si5–H19"], "free_energy_at_25_C_kJ_per_mol": {"ωB97M-V": 83.5, "PBE0-D3(BJ)": 84.8, "r²SCAN-D4": 68.9, "LC-ωPBE-D3(BJ)": 95.9, "CCSD(T)": 106.1, "ωB97M-V in C-PCM": 70.8}, "energy_without_thermal_terms_by_ωB97M-V_kJ_per_mol": 16.7, "centre": "Ge2", "centre's_charge": 1.83, "centre's_neighbours": [{"atoms": "Ge2–Si5", "group": "SiH₃, which leaves", "length_ang": 3.456, "bond_order": 0.12, "charge": -0.16}, {"atoms": "Ge2–F1", "group": "F", "length_ang": 1.811, "bond_order": 0.54, "charge": -0.61, "hydrogen_bonds_accepted": 0, "angle_from_the_leaving_atom": 85}, {"atoms": "Ge2–F3", "group": "F", "length_ang": 1.813, "bond_order": 0.55, "charge": -0.61, "hydrogen_bonds_accepted": 0, "angle_from_the_leaving_atom": 84}, {"atoms": "Ge2–F4", "group": "F", "length_ang": 1.791, "bond_order": 0.59, "charge": -0.58, "hydrogen_bonds_accepted": 0, "angle_from_the_leaving_atom": 79}, {"atoms": "Ge2–O7", "group": "OH", "length_ang": 1.791, "bond_order": 0.73, "charge": -0.84, "hydrogen_bonds_accepted": 1, "angle_from_the_leaving_atom": 171}, {"atoms": "Ge2–O8", "group": "OH₂", "length_ang": 1.911, "bond_order": 0.52, "charge": -0.71, "hydrogen_bonds_accepted": 0, "angle_from_the_leaving_atom": 64}], "other_changing_bonds": [{"atoms": "Si5–H19", "length_ang": 2.117, "bond_order": 0.28}, {"atoms": "O8–H19", "length_ang": 1.067, "bond_order": 0.58}]}, {"point": "the products' complex", "molecules": "GeH₂O₂F₃⁻ + SiH₄ + 2 H₂O", "free_energy_at_25_C_kJ_per_mol": {"ωB97M-V": -98.4, "PBE0-D3(BJ)": -77.5, "r²SCAN-D4": -96.7, "LC-ωPBE-D3(BJ)": -90.7, "CCSD(T)": -88.6, "ωB97M-V in C-PCM": -107.0}, "energy_without_thermal_terms_by_ωB97M-V_kJ_per_mol": -161.8, "centre": "Ge2", "centre's_charge": 1.84, "centre's_neighbours": [{"atoms": "Ge2–Si5", "group": "SiH₄, which leaves", "length_ang": 4.224, "bond_order": 0, "charge": 0.57}, {"atoms": "Ge2–F1", "group": "F", "length_ang": 1.787, "bond_order": 0.58, "charge": -0.6, "hydrogen_bonds_accepted": 0}, {"atoms": "Ge2–F3", "group": "F", "length_ang": 1.881, "bond_order": 0.46, "charge": -0.62, "hydrogen_bonds_accepted": 1}, {"atoms": "Ge2–F4", "group": "F", "length_ang": 1.829, "bond_order": 0.52, "charge": -0.64, "hydrogen_bonds_accepted": 0}, {"atoms": "Ge2–O7", "group": "OH", "length_ang": 1.775, "bond_order": 0.78, "charge": -0.89, "hydrogen_bonds_accepted": 0}, {"atoms": "Ge2–O8", "group": "OH", "length_ang": 1.793, "bond_order": 0.74, "charge": -0.88, "hydrogen_bonds_accepted": 0}]}], "barrier": {"at_25_C_kJ_per_mol": {"ωB97M-V": 154.2, "PBE0-D3(BJ)": 147.6, "r²SCAN-D4": 140.8, "LC-ωPBE-D3(BJ)": 160.5, "CCSD(T)": 167.8, "ωB97M-V in C-PCM": 148.5}, "range_over_the_methods_kJ_per_mol": 27.0, "that_range_as_percent_of_ωB97M-V's_barrier": 18, "by_ωB97M-V_it_runs": "from intermediate 1 to saddle 1", "its_parts_by_ωB97M-V_kJ_per_mol": {"energy_in_a_vacuum": 172.7, "the_continuum": -9.5, "zero_point_energy": -12.3, "thermal_enthalpy": -3.2, "minus_T_times_entropy": 6.4}, "the_same_rise_by_the_structures'_B3LYP-D4_kJ_per_mol": 176.1}, "rates": [{"celsius": 25, "barrier_by_ωB97M-V_kJ_per_mol": 154.2, "log10_of_the_rate_per_second_with_1_mol_per_L_of_etchant": {"ωB97M-V": -14.2, "PBE0-D3(BJ)": -13.1, "r²SCAN-D4": -11.9, "LC-ωPBE-D3(BJ)": -15.3, "CCSD(T)": -16.6, "ωB97M-V in C-PCM": -13.2}, "log10_of_the_dilute_rate_constant_from_the_separate_reactants_by_ωB97M-V_L_per_mol_s": -1.8}, {"celsius": 80, "barrier_by_ωB97M-V_kJ_per_mol": 155.2, "log10_of_the_rate_per_second_with_1_mol_per_L_of_etchant": {"ωB97M-V": -10.1, "PBE0-D3(BJ)": -9.1, "r²SCAN-D4": -8.1, "LC-ωPBE-D3(BJ)": -11.0, "CCSD(T)": -12.1, "ωB97M-V in C-PCM": -9.2}}], "net_reaction": {"about": "That bond's reaction with the neutral reagent, between separate molecules in the continuum with no explicit water, each at 1 mol/L but for water, which is pure. Against eight measured equilibria, ωB97M-V's net reactions are 28 kJ/mol (109%) too favourable for the four in which HF replaces a borate's OH, and 6 (47%) off on average for the rest.", "smiles": "O + [F][Ge]([F])([F])[SiH3] >> [OH][Ge]([F])([F])[F] + [SiH4]", "free_energy_at_25_C_kJ_per_mol": {"ωB97M-V": 4.5, "PBE0-D3(BJ)": 13.8, "r²SCAN-D4": 1.9, "LC-ωPBE-D3(BJ)": 7.6, "CCSD(T)": 5.2, "ωB97M-V in C-PCM": 4.0}, "energy_without_thermal_terms_by_ωB97M-V_kJ_per_mol": 21.4}, "other_saddles_or_held_points": {"about": "These are the structures' own B3LYP-D4 energies, with no thermal terms, above the reactants' complex. None is on the paths above.", "list": [{"between": ["intermediate 1", "an adduct"], "is_a_saddle": true, "energy_kJ_per_mol": -81.4, "changing_bonds_ang": ["Ge–O 2.73"]}, {"between": ["the products' complex", "an intermediate with the bond broken and a new group on the centre"], "is_a_saddle": true, "energy_kJ_per_mol": 63.0, "changing_bonds_ang": ["Si–H 2.14", "O–H 1.29", "O–H 1.06", "O–H 1.15"]}, {"between": ["the products' complex", "an intermediate with the bond broken and a new group on the centre"], "is_a_saddle": true, "energy_kJ_per_mol": 67.5, "changing_bonds_ang": ["Si–H 1.93", "O–H 1.15"]}, {"between": ["intermediate 1", "an intermediate with the bond broken and a new group on the centre"], "is_a_saddle": true, "energy_kJ_per_mol": 74.4, "changing_bonds_ang": ["Ge–Si 3.52", "O–H 1.05", "O–H 1.47"]}, {"between": ["the products' complex", "an adduct"], "is_a_saddle": true, "energy_kJ_per_mol": 75.3, "changing_bonds_ang": ["Ge–Si 3.35", "Si–H 2.09", "O–H 1.55", "O–H 1.08", "O–H 1.03"]}, {"between": ["intermediate 1", "an intermediate with the bond broken and a new group on the centre"], "is_a_saddle": true, "energy_kJ_per_mol": 75.4, "changing_bonds_ang": ["Ge–Si 3.58"]}, {"between": ["an intermediate with the bond broken and a new group on the centre", "an adduct"], "is_a_saddle": true, "energy_kJ_per_mol": 76.6, "changing_bonds_ang": ["Ge–Si 3.54"]}, {"between": ["an intermediate with the bond broken and a new group on the centre", "an adduct"], "is_a_saddle": true, "energy_kJ_per_mol": 76.8, "changing_bonds_ang": ["Ge–Si 3.52", "O–H 1.49", "O–H 1.04"]}]}, "starts_in_the_search": 7242, "series": ["Ge–SiH₃, with F or SiH₃ on the centre, in which what changes is the number of SiH₃ groups on the centre", "Ge–SiH₃, with H or F on the centre, in which what changes is the number of F groups on the centre", "Ge–SiH₃, with OH or F on the centre, in which what changes is the number of F groups on the centre", "MF₃–M′H₃, in which what changes is the elements M and M′", "GeF₃–SiH₃ with each etchant"], "structures_ang": {"the separate cluster": ["F 1.167 -0.779 1.981", "Ge 0.821 0.247 0.587", "F 0.825 1.839 1.349", "F 2.397 0.262 -0.208", "Si -1.084 -0.326 -0.771", "H -0.753 -1.654 -1.324", "H -1.152 0.745 -1.784", "H -2.221 -0.335 0.171"], "the reactants' complex": ["F 0.562 -1.079 1.380", "Ge 1.536 0.199 0.644", "F 0.428 1.569 0.790", "F 1.339 -0.193 -1.069", "Si 3.785 0.516 1.454", "O -0.985 0.773 -2.653", "O -2.733 -0.385 -1.090", "O -2.504 1.103 1.049", "O -1.419 -2.519 -0.342", "H 4.445 -0.781 1.209", "H 3.611 0.848 2.881", "H 4.307 1.625 0.632", "H -1.694 0.328 -2.078", "H -0.149 0.514 -2.235", "H -3.623 -0.512 -1.446", "H -2.634 0.533 0.219", "H -1.559 1.323 1.040", "H -1.961 -1.716 -0.643", "H -0.753 -2.146 0.257"], "held point 1": ["F -0.863 2.434 0.024", "Ge -1.720 0.917 -0.252", "F -3.389 1.500 -0.185", "F -1.599 0.199 1.367", "Si -1.188 -0.456 -2.163", "O 1.514 0.781 -1.463", "O 0.024 -2.356 1.194", "O 1.097 0.955 2.568", "O 1.931 -0.639 0.660", "H -0.807 0.480 -3.234", "H -2.501 -1.089 -2.431", "H -0.179 -1.439 -1.747", "H 1.453 1.695 -1.151", "H 0.792 -1.728 0.981", "H -0.714 -1.756 1.380", "H 1.460 0.342 1.846", "H 0.136 0.888 2.461", "H 2.837 -0.959 0.774", "H 1.718 0.230 -0.627"], "intermediate 1": ["F 1.151 -1.128 0.585", "Ge 0.432 -0.519 -0.964", "F 1.282 1.173 -0.556", "F -0.461 -2.150 -1.118", "Si 1.678 -0.622 -3.000", "O -2.622 -0.603 1.483", "O -1.173 0.276 -0.681", "O -0.235 -0.249 2.879", "O 0.488 2.292 1.828", "H 1.363 -1.863 -3.746", "H 3.117 -0.578 -2.648", "H 1.311 0.571 -3.800", "H -1.140 -0.366 2.506", "H -3.319 0.048 1.653", "H -2.171 -0.287 0.662", "H 0.200 1.472 2.285", "H -1.044 1.227 -0.530", "H 0.807 1.964 0.962", "H 0.337 -0.658 2.202"], "saddle 1": ["F -0.249 -1.333 -0.740", "Ge 1.140 -0.447 0.014", "F 2.376 0.339 1.082", "F 1.879 -2.031 0.405", "Si -0.433 -1.187 3.000", "O -0.203 1.313 -3.111", "O 1.766 0.132 -1.562", "O -0.091 0.866 0.653", "O -1.942 1.445 -1.036", "H 0.778 -1.565 3.826", "H -1.003 -2.561 2.716", "H -1.369 -0.745 4.109", "H -0.433 0.696 -3.822", "H 0.541 0.881 -2.628", "H -1.403 1.384 -1.870", "H -0.889 1.044 0.021", "H 2.560 0.681 -1.457", "H -2.625 0.762 -1.118", "H -0.400 0.324 1.518"], "the products' complex": ["F 2.824 -2.266 -0.833", "Ge 1.157 -1.713 -0.501", "F 1.915 -0.433 0.650", "F 0.530 -3.052 -1.577", "Si -2.633 0.093 -0.045", "O 0.650 2.208 -1.026", "O 0.489 -0.487 -1.597", "O 0.297 -2.450 0.887", "O 0.862 1.810 1.705", "H -2.425 1.090 -1.121", "H -2.596 -1.276 -0.610", "H -3.962 0.325 0.579", "H 0.705 2.222 -0.041", "H 0.632 0.449 -1.315", "H 1.477 2.613 -1.328", "H 1.219 0.932 1.442", "H -1.583 0.243 0.989", "H -0.024 1.622 2.052", "H 0.464 -1.931 1.690"]}, "run_times": ["search by a learned potential (OrbMol-v2) plus a model of solvation, 2 runs (11 to 19 atoms): 298 to 891 s each on 16 vCPUs (AMD EPYC).", "convergence of saddles, with the descents to their ends, by B3LYP-D4 in C-PCM water, in PySCF, 10 runs (19 atoms): 278 to 563 s each on 8 vCPUs (AMD EPYC, Intel Xeon).", "relaxation of the lowest candidates by B3LYP-D4 in C-PCM water, in PySCF, 3 runs (19 atoms): 288 to 519 s each on 8 vCPUs (AMD EPYC, Intel Xeon).", "vibrations by B3LYP-D4 in C-PCM water, in PySCF, 5 runs (19 atoms): 295 to 458 s each on 16 vCPUs (AMD EPYC, Intel Xeon).", "def2-TZVPD single points in PySCF, in four functionals in SMD water, and in ωB97M-V also in C-PCM and a vacuum, 14 runs (3 to 19 atoms): 18 to 531 s each on 4 vCPUs (AMD EPYC).", "search by a learned potential (OrbMol-v2) plus a model of solvation, 4 runs (3 to 8 atoms): 10 to 167 s each on 4 vCPUs (AMD EPYC).", "relaxation of the lowest candidates by B3LYP-D4 in C-PCM water, in PySCF, 5 runs (3 to 11 atoms): 15 to 108 s each on 4 vCPUs (AMD EPYC).", "vibrations by B3LYP-D4 in C-PCM water, in PySCF, 5 runs (3 to 11 atoms): 7 to 129 s each on 4 vCPUs (AMD EPYC, Intel Xeon)."]}